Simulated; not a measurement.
{"formula": "Tl2InUTe4", "space_group": "P2/m", "property": "electric field gradients and quadrupole couplings", "method": {"name": "r²SCAN+rVV10", "program": "dft", "known_error": "In our tests on 74 crystals, none a known magnet or with a U, 83 quadrupole couplings lay typically 10% from the measured ones, but small ones can be far off, and in four salts with nearly degenerate d orbitals Fe's Mössbauer splittings were mostly 1.6 to 3 times too large."}, "notes": ["The gradients are for atoms at rest. Vzz is the tensor's principal value of largest size. A coupling is the size of eQVzz/h, for the isotope's tabulated quadrupole moment Q (Stone, IAEA, INDC(NDS)-0833, 2021). A site's number counts its element's sites in the structure's order.", "Spin–orbit coupling is left out, which can move the gradients at and beside Tl, In, U and Te. In our tests it moved some heavy elements' by next to nothing, and Bi's in Bi₂Se₃ by over half.", "We haven't compared a gradient at Tl1 and Tl2 with measurement, so the known error doesn't cover it.", "The gradients are those of the magnetic state, whose order, uneven filling of the orbitals or slight distortion can give a site a gradient or an asymmetry that the structure's symmetry forbids. Where it makes a site's atoms differ, the largest is given. An NQR line leaves out the hyperfine field of that order, which would split it.", "The remaining notes are on the crystal's structure and ground state.", "A partly filled 5f shell has several states in r²SCAN, and a calculation can end in one that is up to 0.1 eV per atom above the lowest, with another gap and another ranking of the magnetic orders. In our tests, r²SCAN's volumes for metals with moments on uranium ran from 4% too small to 7% too large.", "DFT can miss strong correlation in the 5f bands of uranium, so the real states at the Fermi level may be quite different.", "r²SCAN+rVV10 can give a metal moments that are too large, or that the real one lacks, and can choose the wrong order."], "caution": "Some of these results are doubtful; see the notes after them.", "structure": {"cell": {"a": 7.872, "b": 4.329, "c": 8.44, "beta": 107.71}, "sites": [["Tl", "1a", 0, 0, 0], ["Tl", "1e", 0.5, 0.5, 0], ["In", "1f", 0, 0.5, 0.5], ["U", "1g", 0.5, 0, 0.5], ["Te", "2m", 0.2306, 0, 0.71], ["Te", "2n", 0.2612, 0.5, 0.279]], "relaxed_in": "r²SCAN+rVV10", "starting_structure": "a calculated one from the Alexandria database"}, "values": {"sites": {"Tl1": {"Vzz_1e21_V_per_m2": -3.88, "asymmetry": 0.6}, "Tl2": {"Vzz_1e21_V_per_m2": -6.61, "asymmetry": 0.89}, "In": {"Vzz_1e21_V_per_m2": 6.9, "asymmetry": 0.12, "Vzz_axis": "towards a neighbouring Te", "isotope": "115In", "quadrupole_coupling_size_MHz": 129, "highest_NQR_line_MHz": 21.5}, "U": {"Vzz_1e21_V_per_m2": null}, "Te1": {"Vzz_1e21_V_per_m2": -23.6, "asymmetry": 0.09}, "Te2": {"Vzz_1e21_V_per_m2": 13.1, "asymmetry": 0.28}}}, "ground_state": {"method": "r²SCAN+rVV10", "program": "dft", "energy_above_hull_meV_per_atom": 58, "magnetic_order": "antiferromagnetic"}, "notes_on_the_results": {"notes": ["In 10²¹ V/m², Vzz comes out as +8.22 (asymmetry 0.42) at U. That isn't given as a value, since the f shell may be partly filled, and this calculation can't be relied on for which of its orbitals are filled.", "By Löwdin's projections, In's p orbital along the axis of Vzz holds 0.51 electrons, and the two across it 0.56 each on average. These counts move charge from anions to cations, so they compare only between sites with like neighbours, and to about 0.03 electron. In our tests an imbalance of under 0.2 electron followed the gradient poorly.", "At Tl1, Tl2, Te1 and Te2, a coarser mesh of k-points may change the gradient by up to a quarter, or by 0.04 × 10²¹ V/m² where it is small.", "Where the asymmetry is near 1, Vzz's sign and axis say little.", "The remaining notes are on the crystal's structure and ground state.", "The ground state's moments on uranium are the spins alone, without the orbital moments that spin–orbit coupling brings. The real moments on uranium, and their order, may be quite different, and in many such metals they vanish."]}, "run_times": {"this_property": ["r²SCAN+rVV10 single point with electric field gradients (16 atoms, 360 k-points, spin-polarised): 5.8 min on 32 vCPUs (AMD EPYC).", "r²SCAN+rVV10 single point with electric field gradients (16 atoms, 160 k-points, spin-polarised): 15 min on 16 vCPUs (Intel Xeon).", "r²SCAN+rVV10 single point (16 atoms, 160 k-points, spin-polarised): 10 min on 16 vCPUs (Intel Xeon).", "Together these used 9.9 vCPU-hours."]}}